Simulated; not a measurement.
{"formula": "NaDyNiWO6", "space_group": "P2_1", "property": "dielectric response", "method": {"name": "r²SCAN+U (U = 2.4 eV on Ni and 3 eV on W) finite displacements for the vibrations and the Born charges, by forces and Berry phases, and HSE06 perturbation theory for the electronic permittivity, at 0 K, in its magnetic order", "program": "our DFT code", "known_error": "In our tests of this method on magnetic insulators in which HSE06 gave a value, most of them with a U, the electronic permittivity was typically 5% from the measured one (12 crystals, whose mean errors reached 10%), and the static one typically 7% (15, many measured at room temperature, whose mean errors reached 21%), but no tested crystal had 4f in the core."}, "notes": ["The indices and the reflectance, at normal incidence, hold well below the gap and above the vibrations, and the polarisability is by Clausius and Mossotti's relation. A single permittivity is a mean over directions, and the single index and the reflectance follow from the mean electronic permittivity. The principal indices are listed lowest first, and the birefringence is their spread.", "Tensors have x along a and y in the plane of a and b, and a Born tensor is that of the atom at its site's listed position, with a row for each direction of the field. An element's sites are numbered in the structure's order.", "The listed frequencies are harmonic, at Γ and transverse, with each degenerate set given once. Stability away from Γ wasn't calculated.", "The static permittivity is for a cell that keeps its shape, so it leaves out any part from a piezoelectric strain.", "The values leave out spin–orbit coupling.", "The remaining notes are on the crystal's structure and ground state.", "Dy is calculated as trivalent, with its 4f electrons held in the core, so their moment and levels are left out. Its PAW file is pslibrary's, regenerated with an added f projector that was set by agreement with VASP.", "In our tests on oxides of divalent Mn or Ni, the gap in r²SCAN with a U was mostly too narrow, by up to 1.8 eV.", "With spin–orbit coupling a gap in r²SCAN+U is usually too narrow, so it needn't be nearer the real one than the gap without.", "The ground state's values with spin–orbit coupling are our DFT code's without it, plus the changes that VASP finds in r²SCAN+U, since our DFT code can't add it with our PAW files that hold 4f electrons in the core.", "r²SCAN+U can choose the wrong magnetic order, or give one to a crystal that really has none."], "caution": "Some of these results are doubtful; see the notes after them.", "values": {"static_permittivity": 15.5, "electronic_permittivity": 4.29, "ionic_permittivity": 11.2, "refractive_index": 2.07, "principal_refractive_indices": [2.038, 2.078, 2.099], "birefringence": 0.06, "reflectance_below_the_gap": 0.122, "electronic_polarisability_Å3_per_formula_unit": 14.1, "static_permittivity_tensor": [[16.0, 0, -0.1], [0, 17.2, 0], [-0.1, 0, 13.2]], "electronic_permittivity_tensor": [[4.32, 0, 0.01], [0, 4.41, 0], [0.01, 0, 4.16]], "born_charges_e": [{"site": "Na", "mean": 1.14, "tensor": [[1.09, -0.01, 0.09], [-0.05, 1.09, 0.02], [-0.04, -0.09, 1.23]]}, {"site": "Dy", "mean": 3.77, "tensor": [[4.08, -0.29, -0.01], [-0.28, 3.98, -0.36], [-0.02, -0.21, 3.27]]}, {"site": "Ni", "mean": 2.52, "tensor": [[2.45, 0.22, -0.24], [-0.19, 2.6, 0.02], [0.23, 0.08, 2.5]]}, {"site": "W", "mean": 6.8, "tensor": [[6.87, 0.39, 0.31], [-0.07, 7.09, -0.05], [-0.31, -0.12, 6.46]]}, {"site": "O1", "mean": -2.24, "tensor": [[-3.07, -1.11, 0.2], [-1.37, -2.25, -0.06], [0.03, -0.13, -1.4]]}, {"site": "O2", "mean": -2.3, "tensor": [[-2.06, -1.15, -0.12], [-1.08, -3.35, 0.12], [-0.24, -0.08, -1.49]]}, {"site": "O3", "mean": -2.49, "tensor": [[-2.39, 0.25, 0.44], [0.41, -2.07, 0.15], [0.33, 0.17, -3.0]]}, {"site": "O4", "mean": -2.16, "tensor": [[-1.26, -0.12, 0.43], [-0.02, -1.13, 0.2], [0.66, 0.25, -4.09]]}, {"site": "O5", "mean": -2.55, "tensor": [[-2.6, -0.96, -0.54], [-0.9, -3.34, -0.82], [-0.28, -0.48, -1.71]]}, {"site": "O6", "mean": -2.49, "tensor": [[-3.11, -0.72, -0.56], [-0.69, -2.61, -0.25], [-0.36, -0.05, -1.77]]}], "infrared_active_frequencies_cm-1": [88, 99, 114, 129, 130, 138, 141, 149, 154, 162, 172, 174, 176, 198, 206, 214, 215, 230, 241, 243, 247, 247, 254, 259, 261, 280, 285, 304, 304, 322, 323, 337, 342, 347, 359, 377, 394, 411, 417, 434, 457, 472, 494, 499, 517, 518, 548, 559, 570, 603, 604, 672, 679, 746, 794, 849, 860], "permittivity_that_each_adds": [0.01, 0.04, 0.03, 0.01, 0.25, 0.15, 0.42, 0.0, 0.32, 0.34, 0.04, 0.18, 0.34, 0.0, 0.03, 0.08, 0.11, 0.44, 0.12, 0.21, 0.05, 0.06, 0.42, 0.01, 0.27, 0.06, 0.64, 0.71, 0.48, 0.09, 0.58, 1.08, 0.56, 0.07, 0.45, 0.77, 0.01, 0.03, 0.2, 0.21, 0.04, 0.09, 0.1, 0.0, 0.03, 0.0, 0.08, 0.01, 0.24, 0.05, 0.25, 0.24, 0.03, 0.0, 0.12, 0.06, 0.0], "other_optical_frequencies_cm-1": [], "highest_polar_longitudinal_frequency_cm-1": 892}, "structure": {"cell": {"a": 5.314, "b": 5.496, "c": 7.741, "beta": 90.12}, "sites": [["Na", "2a", 0.2459, 0, 0.0015], ["Dy", "2a", 0.2653, 0.1027, 0.5007], ["Ni", "2a", 0.25, 0.5434, 0.7502], ["W", "2a", 0.2395, 0.5385, 0.2342], ["O", "2a", 0.0544, 0.2189, 0.7792], ["O", "2a", 0.0746, 0.2384, 0.2166], ["O", "2a", 0.1454, 0.5049, 0.4953], ["O", "2a", 0.3293, 0.568, 0.0092], ["O", "2a", 0.4401, 0.8175, 0.3139], ["O", "2a", 0.466, 0.8428, 0.687]], "relaxed_in": "r²SCAN+U (U = 2.4 eV on Ni and 3 eV on W)", "starting_structure": "a calculated one from the Open Quantum Materials Database"}, "ground_state": {"method": "r²SCAN+U", "program": "our DFT code", "energy_above_hull_meV_per_atom": 2, "magnetic_order_without_4f_moments": "antiferromagnetic"}, "notes_on_the_results": {"notes": ["Perturbation theory here doesn't take r²SCAN with spin, so the electronic permittivity is HSE06's, on the same structure. The field's k-mesh was a little too coarse. So HSE06's response is corrected by half of the change that PBEsol+U shows from that mesh to a converged one, since HSE06's electronic permittivity changed by about that share in our tests. Uncorrected, the mean electronic permittivity is 4.27.", "Of the 11.2 that the ions add to the mean permittivity, 1.08 comes from the vibration at 337 cm⁻¹ (kinetic energy 78% O and 12% W). The lowest vibration that adds 0.1 or more is at 130 cm⁻¹ (60% Dy and 17% W), and adds 0.25. The polar vibrations' mean frequency, weighted by what each adds and taken over inverse squares, is 250 cm⁻¹.", "The lowest optical vibration's kinetic energy is 54% W, 24% Dy and 12% O, and the highest one's 99% O.", "For comparison, the crystal was relaxed again and calculated wholly in PBEsol, with a U of 6.2 eV on Ni and 6.2 eV on W. Its volume there is 0.2% smaller. Its gap on the k-mesh is then 3.44 eV. That gives a mean electronic permittivity of 4.75 and a static one of 16.1, with the lowest vibration at 87 cm⁻¹. That relaxation, and any run in PBEsol with phonons or Berry phases, count in this record's times, but not in its values.", "The remaining notes are on the crystal's structure and ground state.", "The ground state's band edges weren't searched for again with spin–orbit coupling, so its gap with that may be too wide."]}, "run_times": {"this_property": ["Our DFT code, r²SCAN+U finite-difference Γ-point phonons with their ground state (40 atoms, 24 k-points, spin-polarised): 3.6 h on 16 vCPUs (AMD EPYC).", "Our DFT code, r²SCAN+U single point with Berry-phase polarisation, 61 runs (40 atoms, 45 k-points, spin-polarised): 42 s to 2.3 min each on 16 vCPUs, summing to 67 min.", "Our DFT code, HSE06 single point (40 atoms, 9 k-points, spin-polarised): 6.9 min on 16 vCPUs (Intel Xeon).", "Our DFT code, HSE06 DFPT permittivity and Born charges with their ground state (40 atoms, 9 k-points, spin-polarised): 42 min on 32 vCPUs (AMD EPYC).", "Our DFT code, PBEsol+U single point, 3 runs (40 atoms, spin-polarised): from 48 s (24 k-points) to 3.4 min (96 k-points) on 16 vCPUs, summing to 6.3 min.", "Our DFT code, PBEsol+U single point with band energies, 6 runs (40 atoms, 96 k-points, spin-polarised): from 2.6 min (bands at 15 k-points) to 5.5 min (bands at 74 k-points) on 16 vCPUs, summing to 21 min.", "Our DFT code, PBEsol+U DFPT permittivity and Born charges with their ground state, 2 runs (40 atoms, spin-polarised): 4.5 min (9 k-points) and 25 min (24 k-points, 96-point k-mesh for the field's response in a reduced basis) on 16 vCPUs.", "Our DFT code, PBEsol+U relaxation (40 atoms, 24 k-points, spin-polarised, 8 steps): 4.7 min on 16 vCPUs (AMD EPYC).", "Our DFT code, PBEsol+U DFPT Γ-point phonons, permittivity and Born charges with their ground state (40 atoms, 24 k-points, 96-point k-mesh for the field's response in a reduced basis, spin-polarised): 2.6 h on 16 vCPUs (AMD EPYC).", "Together these used 157 vCPU-hours."]}}